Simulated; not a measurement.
{"formula": "Ca4AgN", "space_group": "Cmcm", "property": "electric field gradients and quadrupole couplings", "method": {"name": "r²SCAN+rVV10", "program": "dft", "known_error": "In our tests on 74 crystals, 83 quadrupole couplings of various elements lay typically 10% from the measured ones, and within 25% four times in five, though small ones can be far off."}, "notes": ["The gradients are for atoms at rest. Vzz is the tensor's principal value of largest size. A coupling is the size of eQVzz/h, for the isotope's tabulated quadrupole moment Q (Stone, IAEA, INDC(NDS)-0833, 2021). A site's number counts its element's sites in the structure's order."], "caution": "Some of these results are doubtful; see the notes after them.", "structure": {"cell": {"a": 4.83, "b": 18.996, "c": 6.881}, "sites": [["Ca", "4a", 0, 0, 0], ["Ca", "4c", 0, 0.4153, 0.25], ["Ca", "8f", 0, 0.1759, 0.5034], ["Ag", "4c", 0, 0.5963, 0.25], ["N", "4c", 0, 0.9079, 0.25]], "relaxed_in": "r²SCAN+rVV10", "starting_structure": "a calculated one from the Alexandria database"}, "values": {"sites": {"Ca1": {"Vzz_1e21_V_per_m2": -8.22, "asymmetry": 0.14, "isotope": "43Ca", "quadrupole_coupling_size_MHz": 8.11, "highest_NQR_line_MHz": 1.74}, "Ca2": {"Vzz_1e21_V_per_m2": -9.41, "asymmetry": 0.03, "isotope": "43Ca", "quadrupole_coupling_size_MHz": 9.29, "highest_NQR_line_MHz": 1.99}, "Ca3": {"Vzz_1e21_V_per_m2": -4.79, "asymmetry": 0.12, "isotope": "43Ca", "quadrupole_coupling_size_MHz": 4.73, "highest_NQR_line_MHz": 1.01}, "Ag": {"Vzz_1e21_V_per_m2": 3.07, "asymmetry": 0.28}, "N": {"Vzz_1e21_V_per_m2": -0.25, "asymmetry": 0.17, "Vzz_axis": "along c", "isotope": "14N", "quadrupole_coupling_size_MHz": 0.121, "highest_NQR_line_MHz": 0.096}}}, "ground_state": {"method": "r²SCAN+rVV10", "program": "dft", "energy_above_hull_meV_per_atom": 67, "magnetic_order": "none"}, "notes_on_the_results": {"notes": ["By Löwdin's projections, N's p orbital along the axis of Vzz holds 1.46 electrons, and the two across it 1.46 each on average. These counts move charge from anions to cations, so they compare only between sites with like neighbours, and to about 0.03 electron. In our tests an imbalance of under 0.2 electron followed the gradient poorly.", "At Ca1, Ca2, Ca3 and Ag, a coarser mesh of k-points may change the gradient by up to a quarter, or by 0.04 × 10²¹ V/m² where it is small."]}, "run_times": {"this_property": ["r²SCAN+rVV10 single point with electric field gradients, 2 runs (12 atoms): 16 s (320 k-points) and 20 s (756 k-points) on 16 vCPUs.", "r²SCAN+rVV10 single point (12 atoms, 320 k-points): 15 s on 16 vCPUs (AMD EPYC).", "Together these used 14 vCPU-minutes."]}}